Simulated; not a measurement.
{"material": "amorphous Y₀.₈Si₀.₂O₁.₆ on monolayer WS₂", "family": "amorphous insulators on monolayer channels", "design": {"channel": "WS2", "host": "Y", "guest": "Si", "share": 0.2, "nitrogen": 0}, "what": "one periodic stack of amorphous Y₀.₈Si₀.₂O₁.₆ and monolayer WS₂, with two interfaces", "formula": "W12Y36H8O76S24Si9", "method": "A stack is periodic, with one perfect trigonal prismatic sheet of 12 formula units between the two faces of a film of the insulator. The film was melted and quenched alone by the learned potential PET-MAD, with every mass set to 25 u, and four hydrogens on each face, which extra anions balance (two H₂O in an oxide). Restraints kept it within 21 Å, the anions apart, and each hydrogen on an anion near its face. That potential, with D3's dispersion, laid the sheet on the film and set the stack's height. Then r²SCAN+rVV10 relaxed its atoms for up to about eight steps at Γ, and r²SCAN at one other k-point lined up the sheet and the film's middle by the potentials at their atoms. The insulator's edges are medians over 6 cells of the glass alone, which PET-MAD quenched and r²SCAN relaxed. They are from PBE0 with 1/ε∞ of exact exchange, in one snapshot of PET-MAD's zero-point and 300 K vibrations. The sheet is cut from the 2H crystal, as r²SCAN+rVV10 relaxes that. Its edges are the free sheet's in HSE06, each moved as spin–orbit coupling moves r²SCAN's. The code is our DFT code, but for the crystal, the spin–orbit shifts and the glass's ε∞, which are VASP's.", "check_against_measurements": {"summary": "This method failed its check, against 20 barriers for holes by photoemission on MoS₂ and WS₂ of one or more layers. A change of insulator was 1.31 eV off (root mean square), where 0.5 was allowed and predicting no change gives 1.28. The values were 1.0 eV off, and the worst, one each of TiO₂ and ZnO, 2.5 eV. Three changes of channel on silica were 0.95 eV off, against 0.57. Six conduction edges by internal photoemission were from 0.4 eV too low to 1.4 eV too high. These figures are from before hydrogen was tethered to the anions in the melt. The channel's gap, which the barrier for electrons subtracts, is unchecked, as are the density, the permittivity and the bonds.", "properties": {}}, "caveats": ["The barriers rest on the dipoles of the film's faces, which the potential and the assumed amount of hydrogen set, and the standard errors leave that out. The potential feels no long-range field, and nothing keeps a film unpolarised. So a stack's barriers are for the film's middle, between faces whose own can differ by 2 eV. An insulator that is grown on a sheet may meet it quite differently, and its screening of the sheet's gap isn't included.", "A stack has a gap if r²SCAN gives it over 0.3 eV at its one k-point. The others are averaged in, and the mean is unsound if they are the majority.", "By our own rule, a cell is partly crystallised if its cations' strongest Bragg peak is over half a perfect crystal's. Glassy ones have 0.15 to 0.4 of it, and some lie between.", "The hybrid's gaps of these glasses can miss those of real films by about 2 eV either way. Silica's is 9.9 eV against a measured 8.9 (Afanas'ev and Stesmans, 2000).", "The quick quench leaves defects in some films, such as molecules of water, or silicon with under four anions."], "against_photoemission": "This very pair wasn't compared. In the check's Y₂O₃ on monolayer WS₂, the barrier for holes is 1.40 eV below one group's measured value. This design may miss by another amount.", "this_stack": {"electron_barrier_ev": 3.683, "hole_barrier_ev": 0.497, "r2scan_gap_at_one_k_point_ev": 1.156}, "mean_of_all_stacks": {"electron_barrier_ev": 3.107, "hole_barrier_ev": 1.074, "percent_with_a_gap": 100.0}, "partly_crystallised": false, "strongest_bragg_peak_of_the_cations": 0.358, "closest_pair_across_without_hydrogen": {"atoms": "S–Y", "angstrom": 2.92}, "hydrogens_on_no_anion": 0, "quench_ps": 13.8, "structure_from_learned_potential": {"lattice_angstrom": [[10.97, 0.0, 0.0], [-5.485, 9.5, 0.0], [0.0, 0.0, 24.117]], "sites_fractional": [["W", 0.1746, 0.7009, 0.0599], ["S", 0.8407, 0.3656, 0.9948], ["S", 0.8425, 0.3646, 0.1246], ["W", 0.3408, 0.0317, 0.0603], ["S", 0.0078, 0.6986, 0.995], ["S", 0.0073, 0.6991, 0.1251], ["W", 0.1732, 0.1978, 0.0592], ["S", 0.841, 0.8657, 0.9943], ["S", 0.8413, 0.8666, 0.1242], ["W", 0.3415, 0.5323, 0.059], ["S", 0.007, 0.1968, 0.9945], ["S", 0.0072, 0.1984, 0.1244], ["W", 0.5077, 0.8665, 0.0596], ["S", 0.1748, 0.5332, 0.9949], ["S", 0.1716, 0.5314, 0.1229], ["W", 0.5087, 0.3675, 0.0598], ["S", 0.1753, 0.0313, 0.9948], ["S", 0.1741, 0.0328, 0.1247], ["W", 0.6754, 0.6993, 0.0597], ["S", 0.3416, 0.366, 0.9946], ["S", 0.3396, 0.3642, 0.1237], ["W", 0.84, 0.032, 0.0596], ["S", 0.5078, 0.6991, 0.9946], ["S", 0.5095, 0.7006, 0.1235], ["W", 0.676, 0.1984, 0.0599], ["S", 0.3414, 0.8658, 0.9953], ["S", 0.3417, 0.8663, 0.1252], ["W", 0.8424, 0.5321, 0.0604], ["S", 0.5085, 0.1993, 0.9966], ["S", 0.5099, 0.2019, 0.1239], ["W", 0.0076, 0.8652, 0.0598], ["S", 0.6766, 0.5336, 0.9961], ["S", 0.6756, 0.5327, 0.1251], ["W", 0.0065, 0.3632, 0.0592], ["S", 0.6735, 0.0319, 0.9944], ["S", 0.6738, 0.0318, 0.1249], ["O", 0.2085, 0.8536, 0.6312], ["Y", 0.7254, 0.0757, 0.5529], ["O", 0.3496, 0.5463, 0.3511], ["O", 0.0356, 0.6868, 0.7369], ["Y", 0.5724, 0.6373, 0.3244], ["Y", 0.2401, 0.6624, 0.3259], ["Y", 0.5851, 0.3396, 0.2602], ["Si", 0.68, 0.5963, 0.4546], ["O", 0.8172, 0.4439, 0.2435], ["Y", 0.6278, 0.9451, 0.6984], ["O", 0.5373, 0.5202, 0.4173], ["Y", 0.52, 0.0141, 0.8176], ["O", 0.6953, 0.228, 0.8583], ["O", 0.7607, 0.5066, 0.4413], ["O", 0.6512, 0.7075, 0.8076], ["Y", 0.0748, 0.4115, 0.5489], ["O", 0.3588, 0.5554, 0.5409], ["O", 0.5574, 0.373, 0.8876], ["Si", 0.8304, 0.2837, 0.66], ["O", 0.3276, 0.8822, 0.5239], ["O", 0.4273, 0.7372, 0.2595], ["O", 0.6666, 0.539, 0.7074], ["O", 0.0374, 0.0131, 0.4457], ["Y", 0.2888, 0.1619, 0.4651], ["O", 0.1058, 0.419, 0.4595], ["O", 0.9936, 0.3926, 0.642], ["O", 0.673, 0.8487, 0.5368], ["O", 0.6105, 0.7353, 0.6689], ["Y", 0.35, 0.7452, 0.5873], ["O", 0.9926, 0.2012, 0.3486], ["O", 0.2365, 0.2963, 0.4178], ["O", 0.8022, 0.0969, 0.2579], ["O", 0.5818, 0.8586, 0.8651], ["O", 0.2804, 0.8809, 0.7959], ["Y", 0.2812, 0.9707, 0.7089], ["Y", 0.7401, 0.7249, 0.592], ["O", 0.2337, 0.6808, 0.417], ["O", 0.4101, 0.3329, 0.5314], ["O", 0.3632, 0.5925, 0.8384], ["Y", 0.4133, 0.0716, 0.5817], ["Y", 0.0848, 0.8169, 0.5492], ["Si", 0.6425, 0.3375, 0.8393], ["O", 0.0167, 0.1489, 0.8022], ["Y", 0.8439, 0.6795, 0.7757], ["O", 0.4726, 0.7919, 0.7672], ["O", 0.6711, 0.2305, 0.3228], ["O", 0.9902, 0.5263, 0.3466], ["O", 0.609, 0.1803, 0.5392], ["O", 0.9726, 0.84, 0.3546], ["Y", 0.0018, 0.5489, 0.4388], ["O", 0.5106, 0.7837, 0.4481], ["O", 0.6732, 0.8669, 0.3321], ["O", 0.0678, 0.1631, 0.691], ["O", 0.2622, 0.209, 0.8712], ["O", 0.3903, 0.166, 0.6596], ["O", 0.796, 0.1261, 0.6447], ["O", 0.757, 0.0243, 0.4566], ["Y", 0.1821, 0.9805, 0.8452], ["O", 0.4515, 0.4613, 0.256], ["Si", 0.5431, 0.569, 0.6856], ["Y", 0.2312, 0.6682, 0.7678], ["O", 0.1326, 0.0951, 0.2734], ["O", 0.2444, 0.632, 0.6769], ["O", 0.6792, 0.5092, 0.3234], ["O", 0.6598, 0.5806, 0.5207], ["Y", 0.2773, 0.0105, 0.3142], ["Y", 0.1879, 0.404, 0.6891], ["O", 0.3929, 0.9047, 0.3418], ["O", 0.1262, 0.6274, 0.5641], ["O", 0.0142, 0.7584, 0.4595], ["Y", 0.2378, 0.3175, 0.3268], ["O", 0.7266, 0.331, 0.6312], ["Y", 0.8805, 0.2752, 0.8028], ["Y", 0.3368, 0.5428, 0.4419], ["Y", 0.5786, 0.9726, 0.2872], ["O", 0.7468, 0.7667, 0.4421], ["Y", 0.3349, 0.5432, 0.218], ["Si", 0.0294, 0.0659, 0.7462], ["O", 0.8053, 0.3078, 0.7241], ["O", 0.5112, 0.5034, 0.6192], ["O", 0.7793, 0.4772, 0.8165], ["O", 0.9533, 0.8422, 0.8453], ["Y", 0.0788, 0.1092, 0.5981], ["Y", 0.3934, 0.9084, 0.4359], ["O", 0.1417, 0.7801, 0.2697], ["O", 0.4699, 0.1483, 0.4398], ["O", 0.8876, 0.3953, 0.5099], ["O", 0.0258, 0.346, 0.88], ["Y", 0.7229, 0.4142, 0.5449], ["Y", 0.8994, 0.3166, 0.2897], ["Y", 0.8091, 0.9307, 0.8336], ["O", 0.5242, 0.9452, 0.6142], ["Y", 0.581, 0.2906, 0.7072], ["Y", 0.5968, 0.3215, 0.3871], ["O", 0.4046, 0.2394, 0.3294], ["Y", 0.8882, 0.9864, 0.305], ["Y", 0.8978, 0.6335, 0.2952], ["Y", 0.9914, 0.1854, 0.4402], ["O", 0.9482, 0.8926, 0.5924], ["O", 0.8083, 0.768, 0.2572], ["O", 0.1135, 0.4293, 0.7716], ["O", 0.8765, 0.6225, 0.5919], ["O", 0.5203, 0.2482, 0.7942], ["O", 0.508, 0.047, 0.7244], ["O", 0.2166, 0.9615, 0.4041], ["O", 0.3825, 0.0216, 0.8877], ["Si", 0.0449, 0.8844, 0.4158], ["Y", 0.2113, 0.3666, 0.8392], ["Si", 0.6735, 0.8554, 0.4681], ["O", 0.9702, 0.1771, 0.5403], ["O", 0.232, 0.3508, 0.6039], ["O", 0.8837, 0.915, 0.744], ["Si", 0.5151, 0.7263, 0.8211], ["O", 0.1499, 0.4396, 0.2681], ["Y", 0.0317, 0.6211, 0.6511], ["O", 0.1635, 0.0443, 0.7592], ["O", 0.7353, 0.0528, 0.7834], ["O", 0.4488, 0.0805, 0.2436], ["O", 0.2116, 0.0546, 0.5463], ["Si", 0.3855, 0.4347, 0.5714], ["O", 0.3999, 0.4841, 0.72], ["H", 0.1423, 0.1033, 0.2336], ["H", 0.416, 0.0453, 0.2067], ["H", 0.1633, 0.7804, 0.2309], ["H", 0.7884, 0.7657, 0.2182], ["H", 0.432, 0.0935, 0.9151], ["H", 0.6126, 0.4558, 0.9097], ["H", 0.9987, 0.3582, 0.9164], ["H", 0.3612, 0.2512, 0.8813]]}, "structure_after_r2scan": {"lattice_angstrom": [[10.97, 0.0, 0.0], [-5.485, 9.5, 0.0], [0.0, 0.0, 24.117]], "sites_fractional": [["W", 0.1866, 0.7137, 0.0595], ["S", 0.8526, 0.3788, 0.9936], ["S", 0.8542, 0.378, 0.1244], ["W", 0.3532, 0.0452, 0.0597], ["S", 0.0197, 0.7123, 0.9942], ["S", 0.0191, 0.712, 0.1249], ["W", 0.1852, 0.2112, 0.0589], ["S", 0.8526, 0.8791, 0.9943], ["S", 0.8534, 0.8798, 0.1247], ["W", 0.3535, 0.5458, 0.0588], ["S", 0.0186, 0.2096, 0.994], ["S", 0.0193, 0.2118, 0.1247], ["W", 0.5193, 0.8791, 0.0595], ["S", 0.1867, 0.5466, 0.9941], ["S", 0.1837, 0.5448, 0.1232], ["W", 0.5209, 0.381, 0.0591], ["S", 0.1862, 0.0441, 0.9943], ["S", 0.1859, 0.0454, 0.1246], ["W", 0.6869, 0.7123, 0.0596], ["S", 0.353, 0.3791, 0.9938], ["S", 0.3518, 0.377, 0.1236], ["W", 0.8522, 0.0454, 0.0597], ["S", 0.5203, 0.7126, 0.9941], ["S", 0.5209, 0.7131, 0.1243], ["W", 0.6878, 0.2125, 0.0593], ["S", 0.3532, 0.8787, 0.9945], ["S", 0.353, 0.8788, 0.1249], ["W", 0.8536, 0.545, 0.0597], ["S", 0.5206, 0.2132, 0.9952], ["S", 0.5219, 0.2153, 0.1241], ["W", 0.0193, 0.8785, 0.0596], ["S", 0.6882, 0.5474, 0.9947], ["S", 0.6875, 0.5456, 0.125], ["W", 0.0184, 0.3768, 0.0586], ["S", 0.6858, 0.0452, 0.9939], ["S", 0.6858, 0.0457, 0.1249], ["O", 0.2051, 0.8474, 0.6308], ["Y", 0.7228, 0.0717, 0.5537], ["O", 0.3503, 0.5437, 0.3488], ["O", 0.035, 0.6879, 0.736], ["Y", 0.5773, 0.6291, 0.3299], ["Y", 0.2373, 0.6609, 0.3268], ["Y", 0.5857, 0.3388, 0.2619], ["Si", 0.6743, 0.5887, 0.4565], ["O", 0.8155, 0.4396, 0.243], ["Y", 0.6227, 0.9412, 0.6983], ["O", 0.5323, 0.5117, 0.4186], ["Y", 0.5169, 0.0124, 0.818], ["O", 0.6945, 0.2273, 0.8608], ["O", 0.7557, 0.4996, 0.4437], ["O", 0.6458, 0.7007, 0.8096], ["Y", 0.0722, 0.4068, 0.5492], ["O", 0.3563, 0.5516, 0.5409], ["O", 0.5727, 0.3868, 0.8903], ["Si", 0.8245, 0.2789, 0.6605], ["O", 0.3243, 0.877, 0.5242], ["O", 0.4117, 0.7433, 0.2544], ["O", 0.6614, 0.5354, 0.7085], ["O", 0.0309, 0.0077, 0.4449], ["Y", 0.2835, 0.1562, 0.4649], ["O", 0.1023, 0.4145, 0.4597], ["O", 0.9874, 0.3882, 0.6417], ["O", 0.6694, 0.8434, 0.5377], ["O", 0.6018, 0.7289, 0.6693], ["Y", 0.3468, 0.7406, 0.5877], ["O", 0.9873, 0.1947, 0.3487], ["O", 0.2305, 0.2916, 0.418], ["O", 0.7995, 0.091, 0.2574], ["O", 0.5788, 0.856, 0.8659], ["O", 0.278, 0.879, 0.7964], ["Y", 0.2762, 0.9644, 0.7081], ["Y", 0.7365, 0.7194, 0.5933], ["O", 0.2306, 0.6757, 0.4172], ["O", 0.4026, 0.3271, 0.5308], ["O", 0.3607, 0.5873, 0.8406], ["Y", 0.4103, 0.0662, 0.5815], ["Y", 0.0806, 0.8112, 0.549], ["Si", 0.6461, 0.3386, 0.8403], ["O", 0.0124, 0.1454, 0.8013], ["Y", 0.843, 0.6774, 0.7744], ["O", 0.4689, 0.788, 0.7685], ["O", 0.6697, 0.2243, 0.3233], ["O", 0.9906, 0.5222, 0.3468], ["O", 0.6048, 0.1739, 0.5382], ["O", 0.9616, 0.8303, 0.3553], ["Y", 0.9997, 0.5443, 0.44], ["O", 0.5059, 0.7764, 0.4486], ["O", 0.6665, 0.8575, 0.3304], ["O", 0.0616, 0.1587, 0.6903], ["O", 0.2606, 0.208, 0.8704], ["O", 0.3829, 0.1595, 0.6597], ["O", 0.7911, 0.1213, 0.6454], ["O", 0.7511, 0.0178, 0.4569], ["Y", 0.1785, 0.9783, 0.8434], ["O", 0.4717, 0.4737, 0.2539], ["Si", 0.5364, 0.5631, 0.6863], ["Y", 0.2275, 0.6657, 0.7668], ["O", 0.1301, 0.0893, 0.2761], ["O", 0.2408, 0.6272, 0.6767], ["O", 0.6837, 0.503, 0.3264], ["O", 0.6527, 0.5738, 0.5225], ["Y", 0.2798, 0.0104, 0.3161], ["Y", 0.1819, 0.399, 0.6883], ["O", 0.3922, 0.9016, 0.343], ["O", 0.122, 0.6224, 0.5636], ["O", 0.0085, 0.7526, 0.4597], ["Y", 0.2299, 0.3099, 0.3285], ["O", 0.7173, 0.3218, 0.6314], ["Y", 0.8776, 0.2723, 0.8025], ["Y", 0.3322, 0.5371, 0.4419], ["Y", 0.5748, 0.968, 0.2877], ["O", 0.7399, 0.7586, 0.4425], ["Y", 0.3394, 0.5441, 0.2215], ["Si", 0.0234, 0.0614, 0.7453], ["O", 0.8009, 0.3045, 0.7246], ["O", 0.5046, 0.4951, 0.6204], ["O", 0.7827, 0.4757, 0.8156], ["O", 0.9504, 0.8406, 0.8448], ["Y", 0.0774, 0.104, 0.5977], ["Y", 0.3898, 0.9029, 0.4369], ["O", 0.1419, 0.7809, 0.2719], ["O", 0.4622, 0.1395, 0.4383], ["O", 0.8833, 0.3873, 0.5105], ["O", 0.0255, 0.3392, 0.8807], ["Y", 0.7189, 0.4074, 0.545], ["Y", 0.8969, 0.3098, 0.2909], ["Y", 0.8043, 0.9265, 0.832], ["O", 0.5202, 0.9417, 0.6146], ["Y", 0.574, 0.2851, 0.7073], ["Y", 0.5962, 0.3145, 0.3883], ["O", 0.405, 0.2414, 0.3297], ["Y", 0.8838, 0.9795, 0.3054], ["Y", 0.8994, 0.6301, 0.2958], ["Y", 0.985, 0.1805, 0.4412], ["O", 0.9444, 0.8874, 0.5933], ["O", 0.8097, 0.763, 0.2577], ["O", 0.1085, 0.4279, 0.7707], ["O", 0.8719, 0.616, 0.5921], ["O", 0.5218, 0.2483, 0.7959], ["O", 0.5039, 0.0442, 0.725], ["O", 0.2095, 0.9546, 0.4036], ["O", 0.3784, 0.0225, 0.8889], ["Si", 0.038, 0.8779, 0.4157], ["Y", 0.2091, 0.3635, 0.8359], ["Si", 0.6683, 0.849, 0.4692], ["O", 0.9673, 0.1715, 0.5402], ["O", 0.2269, 0.3467, 0.6037], ["O", 0.8768, 0.9105, 0.7434], ["Si", 0.5109, 0.7222, 0.8224], ["O", 0.1491, 0.4311, 0.2674], ["Y", 0.0279, 0.6165, 0.6505], ["O", 0.1565, 0.0377, 0.7578], ["O", 0.7306, 0.0505, 0.7837], ["O", 0.4488, 0.0821, 0.2437], ["O", 0.2076, 0.048, 0.5457], ["Si", 0.3811, 0.4301, 0.5714], ["O", 0.3933, 0.4786, 0.7214], ["H", 0.1399, 0.0978, 0.2363], ["H", 0.4106, 0.0414, 0.208], ["H", 0.1772, 0.7807, 0.2353], ["H", 0.7624, 0.7433, 0.2226], ["H", 0.4305, 0.1018, 0.9131], ["H", 0.6012, 0.4853, 0.8867], ["H", 0.0099, 0.393, 0.9083], ["H", 0.3608, 0.2509, 0.8779]]}, "definitions": "The barrier for holes is the channel's valence edge less the insulator's, and that for electrons is the insulator's conduction edge less the channel's. By our own rule, the glass's valence edge passes over one filled level for every 20 anions, which in oxides usually puts it 0.2 to 0.7 eV under the highest, and with nitrogen can put it further. Its conduction edge passes over up to as many empty levels that are spread over fewer than ten atoms.", "run_times": ["r²SCAN and HSE06 on the channel in our DFT code, 2 runs (3 to 12 atoms): 22 to 28 s each on 16 vCPUs (AMD EPYC, Intel Xeon).", "melt, quench and vibrations of the glass with PET-MAD, 6 runs (104 atoms): 2,905 to 3,006 s each on 4 vCPUs (AMD EPYC).", "r²SCAN relaxation of the glass in our DFT code, 6 runs (104 atoms): 149 to 583 s each on 16 vCPUs (AMD EPYC, Intel Xeon).", "levels of the glass in our DFT code, once with HSE06 and twice with dielectric-dependent PBE0, 6 runs (104 atoms): 224 to 432 s each on 16 vCPUs (AMD EPYC, Intel Xeon).", "melt and quench of the film with PET-MAD, 16 runs (129 atoms): 1,151 to 1,477 s each on 4 vCPUs (AMD EPYC, Intel Xeon).", "relaxation of the sheet on the film with PET-MAD and D3, 16 runs (165 atoms): 363 to 841 s each on 4 vCPUs (AMD EPYC).", "r²SCAN+rVV10 relaxation of the stack in our DFT code, 16 runs (165 atoms): 59 to 158 s each on 16 vCPUs (AMD EPYC, Intel Xeon)."]}